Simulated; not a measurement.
{"step": "CH3OH* → CH3* + OH*", "face": "Mo₃Si(110)", "about": "Part of a network of reactions for the thermal atomic layer deposition of Mo3Si on itself. The slab was cut from the crystal at rev-vdW-DF2's lattice (a = 4.891 Å), and is 6.7 Å thick, with its lowest 44% of atoms held and Si outermost. In rev-vdW-DF2 it had the lowest surface energy of 15 endings of 5 low-index faces that aren't polar, each in its smallest cell, at chemical potentials midway between those of the film's equilibria with its two neighbouring solids. In rev-vdW-DF2's tests of this slab with Cl, CO and an adatom, a finer k-mesh than the energies' moved an energy of adsorption by up to 0.008 eV (0.5%), a wider cell (where the site was the same) by 0.005 eV (0.3%), and more held layers by 0.05 eV (3.1%), where the percentages are of those energies' mean size.", "method": "Plane-wave PAW DFT in our DFT code. rev-vdW-DF2 made the structures and vibrations, from starts that learned potentials proposed, and r²SCAN+rVV10, optB88-vdW and RPBE are single points on those structures. optB88-vdW is close kin to rev-vdW-DF2, so their agreement shows little, and RPBE has no dispersion, so it binds large fragments too weakly. A star marks what is adsorbed. Each fragment is alone in its cell on a clean face, where a film that grows is crowded and rough. Energies are electronic, with no zero-point energy unless they say so. The slab is Mo48Si24, with its lowest 32 atoms held, in a cell of 1.35 nm² by 22.5 Å, with a dipole correction. Its k-mesh is 2×2 shifted for structures and 3×3 shifted for energies, which are extrapolated from a Gaussian smearing of 0.2 eV. Each energy had a search for lower electronic states. rev-vdW-DF2's also tested for a magnet, and the other methods have spin only where it found one. Wavenumbers are with the slab held still, so by the reduced mass the stretch of a bond to one of its atoms is too low, by up to about half where that atom is much the lighter. Reactants and products are each at their lowest found, and apart, from runs that aren't among those timed here. Free molecules and solids were relaxed in rev-vdW-DF2 too, in cells and meshes of their own, and each method has one cutoff for them and the slab. Atoms count as bonded within 1.22 times the sum of their covalent radii plus 0.1 Å, and hollows of different stacking aren't told apart.", "search": "The learned potential PET-MAD began 18 scans and 40 guesses with the bonds half made, and refined the lowest, which it also tried at 24 other places. Another learned potential climbed from 32 copies of the lowest tops. DFT tried 3 of the lowest paths, and a lower one may exist. Moves between sites and conformers are taken to be faster than the step. One calculator jumped between all these structures, which is the likely cause of any warning on its trajectory's energy.", "known_errors": ["Against 15 barriers of small molecules on Ru, Rh, Ir and NiAl, derived from measurements (three are those of functionals that match molecular beams, one of them RPBE), the mean absolute error was 0.41 eV (46% of the mean size) in rev-vdW-DF2, 0.50 (55%) in r²SCAN+rVV10, 0.35 (39%) in optB88-vdW and 0.16 (18%) in RPBE. On average rev-vdW-DF2 put the 7 from the gas 0.56 eV (77%) too low, the 5 splittings on the surface 0.29 eV (31%) too low and the 3 recombinations 0.28 eV (22%) too high. In rev-vdW-DF2, 29 differences between them of over 0.2 eV (0.87 on average) were 58% off, and 86% had the right sign. So rev-vdW-DF2 missed our pass mark (0.2 eV and 25%, with differences under 50% off and 85% right in sign). RPBE met it. Trends between faces are barely tested. No measured case had a halogen, a precursor or a large ligand, or was on Mo or a silicide.", "A random 162 steps were searched again on PET-MAD alone, about three times as hard and from another seed. In rev-vdW-DF2 its top was over 0.1 eV lower (about 14% of a typical barrier) in 24, and that much higher in 11. Only 10 of the lower ones were converged saddles that lead to the products, and those were at most 0.5 eV lower.", "As a test of the program alone, VASP made r²SCAN+rVV10 single points on the same structures for 1099 steps of smaller fragments without spin. Its barriers differed from our DFT code's by a mean 0.004 eV (0.6% of their mean size), and by at most 0.03."], "outcome": "The top is a saddle that was converged on DFT's forces, with a negative curvature along its mode. DFT relaxations from its two sides gave the structures before and after it. Those could stop at 0.05 eV/Å, so either may be a shelf and no true minimum.", "top_above_the_reactants_eV": {"rev-vdW-DF2": 1.39, "r²SCAN+rVV10": 1.55, "optB88-vdW": 1.37, "RPBE": 1.4, "range": "0.18 eV, 13% of their mean size (0.18 eV without RPBE)"}, "top_above_the_free_molecule_eV": {"rev-vdW-DF2": 0.64, "r²SCAN+rVV10": 0.71, "optB88-vdW": 0.6, "RPBE": 1.26, "range": "0.66 eV, 82% of their mean size (0.11 eV without RPBE)", "signs": "agree"}, "reaction_energy_eV": {"rev-vdW-DF2": -1.05, "r²SCAN+rVV10": -1.08, "optB88-vdW": -1.08, "RPBE": -1.19, "range": "0.14 eV, 13% of their mean size (0.03 eV without RPBE)", "signs": "agree"}, "rates": {"about": "By transition-state theory, at kT/h over the highest in free energy of the top and the two sides, with no tunnelling, diffusion or count of equivalent paths. Where two fragments meet, a constant is per site, and is to be multiplied by both coverages. The adsorbate's atoms vibrate harmonically on a rigid slab, with imaginary modes and those under 50 cm⁻¹ raised to that, which understates the entropy of what is loosely bound.", "°C": [200, 300, 400], "forward": {"rev-vdW-DF2_zero_point_change_to_the_top_eV": -0.13, "rev-vdW-DF2_prefactor_over_the_top_at_300_°C_per_s": "7.2e+12", "log10_rate_constant_per_s": {"rev-vdW-DF2": [-0.7, 1.8, 3.5], "r²SCAN+rVV10": [-2.4, 0.4, 2.3], "optB88-vdW": [-0.4, 2.0, 3.7], "RPBE": [-0.8, 1.7, 3.4], "range": [2.0, 1.6, 1.4], "range_without_RPBE": [2.0, 1.6, 1.4]}}, "backward": {"rev-vdW-DF2_zero_point_change_to_the_top_eV": -0.01, "rev-vdW-DF2_prefactor_over_the_top_at_300_°C_per_s": "9.0e+11", "log10_rate_constant_per_s": {"rev-vdW-DF2": [-14.0, -9.4, -6.2], "r²SCAN+rVV10": [-16.0, -11.1, -7.7], "optB88-vdW": [-14.2, -9.6, -6.4], "RPBE": [-15.6, -10.8, -7.4], "range": [2.0, 1.7, 1.5], "range_without_RPBE": [2.0, 1.7, 1.5]}}, "from_the_gas": {"about": "Of an ideal gas that is trapped at every collision, and then either leaves or takes this step, on 15 sites a nm².", "collisions_per_site_and_s_at_10_Pa": [14000.0, 13000.0, 12000.0], "log10_chance_per_collision": {"rev-vdW-DF2": [-9.9, -8.6, -7.7], "r²SCAN+rVV10": [-10.6, -9.2, -8.2], "optB88-vdW": [-9.4, -8.2, -7.3], "RPBE": [-16.4, -14.0, -12.3], "range": [7.0, 5.8, 5.0], "range_without_RPBE": [1.2, 1.0, 0.9]}}}, "in_rev-vdW-DF2": {"apart": {"CH3OH*": "O to 1 Mo", "CH3*": "C to 1 Si", "OH*": "O to 1 Si"}, "along_the_path": {"before": {"eV_against_the_top_on_the_structures_mesh": -1.08, "parting_C1–O5_Å": 1.46, "bonded": "O to 1 Si"}, "top": {"eV_against_the_top_on_the_structures_mesh": 0.0, "parting_C1–O5_Å": 2.08, "bonded": "O to 1 Si"}, "after": {"eV_against_the_top_on_the_structures_mesh": -2.44, "parting_C1–O5_Å": 3.54, "bonded": "C to 1 Si; O to 1 Si"}}, "at_the_top": {"bonds_to_the_slab_Å": {"O5–Si(s)": [1.78]}, "own_bonds_Å": {"C1–H2": 1.08, "C1–H3": 1.09, "C1–H4": 1.08, "O5–H6": 0.98}, "bader_charge_e": -0.48, "bader_charges_e": {"C1": -0.01, "H2": 0.07, "H3": 0.07, "H4": 0.07, "O5": -1.23, "H6": 0.55}, "work_function_eV": {"clean": 4.7, "with_it": 4.28}, "largest_move_of_a_slab_atom_Å": 0.12, "wavenumbers_cm-1": "441i 74 121 140 163 233 418 472 669 795 845 913 1328 1356 3000 3179 3219 3581", "structure_Å": "C1 0.00 0.00 2.19; H2 -0.35 0.87 1.65; H3 0.15 0.08 3.27; H4 0.43 -0.84 1.66; O5 -1.92 -0.73 1.86; H6 -2.04 -1.56 2.36; Si(s) -2.09 -1.03 0.11"}}, "notes": ["No barrier was sought between the gas and its adsorbed state."], "run_times": ["a search for a fragment's poses with the learned potential PET-MAD (78 atoms): 254 s on 16 vCPUs (AMD EPYC).", "a search for a step's saddles with the learned potential PET-MAD (78 atoms): 1,257 s on 16 vCPUs (AMD EPYC).", "rev-vdW-DF2 search for a saddle and its ends in our DFT code, with the learned potential PET-MAD choosing the steps, 2 runs (78 atoms): 975 to 1,498 s each on 16 vCPUs (AMD EPYC).", "rev-vdW-DF2 relaxation of a slab in our DFT code (72 atoms): 31 s on 16 vCPUs (AMD EPYC).", "rev-vdW-DF2 single point on a slab in our DFT code, with a search for lower electronic states, 3 runs (72 to 78 atoms): 19 to 413 s each on 16 vCPUs (AMD EPYC).", "r²SCAN+rVV10 single point on a slab in our DFT code, with a search for lower electronic states, 2 runs (72 to 78 atoms): 95 to 215 s each on 16 vCPUs (AMD EPYC).", "optB88-vdW single point on a slab in our DFT code, with a search for lower electronic states, 2 runs (72 to 78 atoms): 30 to 90 s each on 16 vCPUs (AMD EPYC).", "RPBE single point on a slab in our DFT code, with a search for lower electronic states, 2 runs (72 to 78 atoms): 39 to 62 s each on 16 vCPUs (AMD EPYC).", "searches for saddles and their ends with a learned potential, and not DFT (78 atoms): 45 s on one shared H100.", "rev-vdW-DF2 force constants of an adsorbate by finite differences in our DFT code (78 atoms): 748 s on 16 vCPUs (AMD EPYC)."]}